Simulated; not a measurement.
{"what": "The passage of one Ti atom through monolayer 1H-MoTe₂ with O in place of one Te of the upper face.", "series": ["Metals through monolayer 1H-MoTe₂ with O in place of one Te of the upper face (the metal changes)", "Ti through openings in monolayer 1H-MoTe₂ (the opening changes)", "Ti through sheets with O in place of one chalcogen of the upper face (the sheet changes)"], "method": "Plane-wave PAW DFT in our DFT code, with a smooth cutoff about 540 eV, Gaussian smearing of 0.01 eV, a dipole correction and a search for lower electronic states at each minimum and top. Structures, and every value that names no other method, are from r²SCAN+rVV10 on Γ alone, at its own lattice constant. The values of HSE06+rVV10, rev-vdW-DF2, RPBE are single points at those structures, and not their own minima or saddles. HSE06's rVV10 has our DFT code's own fitted damping. RPBE has no dispersion. Each value under energies includes the change that r²SCAN+rVV10 gave on a Γ-centred 3×3 k-mesh. The periodic cell is neutral, with one guest, and the sheet free-standing, with no substrate, metal film or field. Energies are static, with no zero-point or thermal terms, and with collinear spin and no spin–orbit coupling.", "search": "The learned potential PET-MAD-S 1.6 proposed the structures: it dropped the atom on up to ten spots of each face (or of one, where they're alike) and put it at 16 random places in the sheet, all within 2.6 Å of the defect's middle, and relaxed 14 ways through, of which 1 had its minima relaxed in DFT. The minima and tops given here were then relaxed in r²SCAN+rVV10, with every atom free and the cell fixed, the tops by a climbing elastic band. The atom was also dropped into the widest channel, and straight over the potential's best landing, in r²SCAN+rVV10 itself. The path is the lowest over all those hops, which may be joined through copies by symmetry. Hops that looked far lower than the highest weren't climbed. No search was made for a path on which one of the sheet's atoms goes on in the guest's place, so a lower route may exist.", "lab_check": "The barriers are unchecked, as we found no measured one for a metal's passage through a known opening. Against related measurements, mostly on supported sheets or bulk crystals, r²SCAN+rVV10 missed two of our marks. Taking a top under the free atom's energy plus 0.3 eV as passable, it gave 4 of 5 reported outcomes (3 of them inferred with DFT's help), but not the only one that was blocked, Au at bilayer silica. For K on graphene it gave a binding 46% (0.46 eV) stronger, and a height just over 7% lower, than those on graphite, against marks of 25% and 7%. It met our marks on 6 bond lengths in graphene's holes (1.2% off on average; 4 are EXAFS fits of N-doped carbon powders) and on adatoms' sites and magnetism (5 of 6 right, but not Co's site).", "known_errors": "The search can miss a lower path or minimum. A second one, with other random starts and twice the effort, moved 5 of 58 random cases' barriers by over 0.1 eV: one down by 0.4 eV (53%), and four up by 8 to 14%. Another learned potential led DFT to a barrier over 0.1 eV lower in 2 of 27 (by 4 to 5%), and to such a deeper minimum in 1 of 28 (by 7% of its binding). Cells about twice as large moved 10 barriers by 0.05 eV on average (1.5% of their mean, but 45% of the smallest), and their binding energies by up to 7%, though the cases that depend most on the k-mesh weren't among them. In 4 cases VASP, on the same structures, differed by up to 0.02 eV in the barrier (at most 8%) and up to 0.13 eV in the binding energy (29% of that one).", "definitions": "A minimum counts if the guest has pulled none of the sheet's atoms from its place and lies within 3.4 Å of the defect's axis, or else only where no other was found. A landing is the lowest such one that an atom dropped from that side relaxed into, which can lie within the sheet, or at which the proposed paths stopped at over 2.3 Å from the middle on that side, if the way from there has the same top. A barrier is the path's top over that landing, so it leaves out the energy to get away again afterwards. The binding energy is the free atom's and the empty sheet's, less that of the deepest minimum that counts, which needn't lie on the path. A height is over the sheet's middle plane, as that lies about the atom. The solid metal is hcp Ti.", "empty_sheet": {"cell": "Mo21O1Te41", "unstrained_lattice_constant_A": 3.54, "faces_are_alike": false, "widest_straight_channel_radius_to_the_nuclei_A": 1.92, "cell_moment_muB": {"r²SCAN+rVV10": 0.0, "HSE06+rVV10": 0.0, "rev-vdW-DF2": 0.0, "RPBE": 0.0}, "highest_filled_and_lowest_empty_level_from_the_upper_vacuum_eV": {"r²SCAN+rVV10": [-5.13, -4.0], "HSE06+rVV10": [-5.37, -3.89]}, "about": "This is the lowest form that was found from starts near the plain cut. One whose atoms have hopped to other sites could be lower.", "largest_move_as_the_opening_relaxed_A": 0.35}, "free_atom_moment_muB": {"r²SCAN+rVV10": 4.0, "HSE06+rVV10": 2.0, "rev-vdW-DF2": 3.47, "RPBE": 3.67}, "outcome": "A trap lies on the path, out of which the atom has to climb about 2.9 eV in r²SCAN+rVV10, more than the barrier from above. In r²SCAN+rVV10 the cell's moment is 0 μB at the upper landing and 2 at the top, so the barrier assumes that the spin changes freely on the way. In its deepest minimum the guest has taken the site of one Mo, which it has pushed 2.1 Å away. That minimum still counts, as that atom keeps at least half of its bonds.", "energies": {"binding_energy_eV": {"r²SCAN+rVV10": 5.19, "HSE06+rVV10": 5.49, "rev-vdW-DF2": 5.5, "RPBE": 4.71}, "top_over_the_free_atom_eV": {"HSE06+rVV10": -1.33, "rev-vdW-DF2": -1.75, "RPBE": -1.13}, "top_over_the_deepest_minimum_eV": {"HSE06+rVV10": 4.16, "rev-vdW-DF2": 3.76, "RPBE": 3.58}, "deepest_minimum_over_the_solid_metal_eV": {"r²SCAN+rVV10": -0.32}, "deepest_minimum_over_an_adatom_on_the_perfect_sheet_eV": {"r²SCAN+rVV10": -3.37, "HSE06+rVV10": -3.66, "rev-vdW-DF2": -3.54, "RPBE": -3.27}, "top_over_an_adatom_on_the_perfect_sheet_eV": {"HSE06+rVV10": 0.5, "rev-vdW-DF2": 0.22, "RPBE": 0.31}}, "landing_from_above": {"height_A": 1.15, "nearest_neighbours_A": {"O": [2.06], "Mo": [2.39, 2.84, 2.86], "Te": [2.63, 2.75, 2.89, 3.01]}, "guest_hirshfeld_moment_muB": 0.17, "guest_bader_charge_e": 1.37, "sheet_bonds_opened": ["Mo–Te from 2.76 to 4.56 Å"], "largest_move_of_a_sheet_atom_A": 0.94, "cell_moment_muB": {"r²SCAN+rVV10": 0.0, "HSE06+rVV10": 0.0, "rev-vdW-DF2": 0.0, "RPBE": 0.0}, "highest_filled_and_lowest_empty_level_from_the_upper_vacuum_eV": {"r²SCAN+rVV10": [-4.79, -4.39], "HSE06+rVV10": [-5.08, -4.22]}}, "landing_from_below": {"height_A": -0.91, "nearest_neighbours_A": {"Mo": [2.52, 2.74, 3.07], "Te": [2.55, 2.69, 2.73, 2.9, 2.96]}, "guest_hirshfeld_moment_muB": 0.08, "guest_bader_charge_e": 1.27, "sheet_bonds_opened": ["Mo–Te from 2.73 to 4.82 Å"], "largest_move_of_a_sheet_atom_A": 1.11, "cell_moment_muB": {"r²SCAN+rVV10": 2.0, "HSE06+rVV10": 2.0, "rev-vdW-DF2": 0.0, "RPBE": 0.0}, "highest_filled_and_lowest_empty_level_from_the_upper_vacuum_eV": {"r²SCAN+rVV10": [-4.82, -4.57], "HSE06+rVV10": [-5.14, -4.49]}}, "deepest_minimum": {"height_A": -0.05, "nearest_neighbours_A": {"O": [1.89], "Mo": [2.55, 2.91, 2.93], "Te": [2.63, 2.97, 2.97, 3.17, 3.17]}, "guest_hirshfeld_moment_muB": 0.0, "guest_bader_charge_e": 1.49, "sheet_bonds_opened": ["Mo–O from 2.06 to 4.20 Å", "Mo–Te from 2.74 to 4.72 Å"], "sheet_bonds_made": ["Mo–Mo from 3.70 to 2.54 Å", "Mo–Mo from 3.70 to 2.54 Å", "Mo–Te from 4.71 to 2.78 Å", "Mo–Te from 4.63 to 2.77 Å"], "largest_move_of_a_sheet_atom_A": 2.08, "cell_moment_muB": {"r²SCAN+rVV10": 0.0, "HSE06+rVV10": 0.0, "rev-vdW-DF2": 0.0, "RPBE": 0.0}, "highest_filled_and_lowest_empty_level_from_the_upper_vacuum_eV": {"r²SCAN+rVV10": [-4.88, -3.99], "HSE06+rVV10": [-5.23, -3.9]}}, "top_of_the_path": {"nearest_neighbours_A": {"Mo": [2.5], "Te": [2.53, 2.57, 2.65]}, "guest_hirshfeld_moment_muB": 0.92, "guest_bader_charge_e": 1.17, "sheet_bonds_opened": ["Mo–Te from 2.74 to 3.80 Å"], "largest_move_of_a_sheet_atom_A": 1.09, "cell_moment_muB": {"r²SCAN+rVV10": 2.0, "HSE06+rVV10": 0.0, "rev-vdW-DF2": 0.0, "RPBE": 2.0}, "highest_filled_and_lowest_empty_level_from_the_upper_vacuum_eV": {"r²SCAN+rVV10": [-4.48, -4.04], "HSE06+rVV10": [-4.91, -3.94]}, "energy_of_bending_the_sheet_alone_eV": 2.89}, "path": {"about": "From above to below, in r²SCAN+rVV10, without the finer mesh. Energies count from the landing from above, and the images' include the smearing's entropy.", "steps": [{"minimum_eV": 0.0, "height_A": 1.15, "nearest_neighbours_A": {"O": [2.06], "Mo": [2.39, 2.84, 2.86], "Te": [2.63, 2.75, 2.89, 3.01]}}, {"hop": "climbed", "top_eV": 0.6, "images_height_A": [1.15, 1.18, 1.1, 1.18, 1.05], "images_eV": [0.0, 0.2, 0.6, 0.04, -0.41], "images_cell_moment_muB": [0.0, 0.0, 0.0, 0.0, 2.0]}, {"minimum_eV": -0.41, "height_A": 1.05, "nearest_neighbours_A": {"O": [1.96], "Mo": [2.54, 2.92, 3.02], "Te": [2.63, 2.77, 2.91, 3.0]}}, {"hop": "not climbed, as it looked far lower than the highest"}, {"minimum_eV": -0.61, "height_A": 0.1, "nearest_neighbours_A": {"O": [2.13], "Mo": [2.58, 2.68, 2.73], "Te": [2.7, 2.73, 2.87, 2.91, 2.98]}}, {"hop": "climbed", "top_eV": 0.55, "images_height_A": [0.1, -0.19, -0.44, -0.86, -0.88, -0.81], "images_eV": [-0.61, 0.01, -0.05, 0.55, 0.34, 0.32], "images_cell_moment_muB": [2.0, 2.0, 0.0, 0.0, 0.0, 0.0], "its_dips_relaxed": [{"minimum_eV": -0.05, "height_A": -0.43, "nearest_neighbours_A": {"O": [2.12], "Mo": [2.56, 2.67, 2.71], "Te": [2.71, 2.71, 2.8, 2.83, 3.08]}}]}, {"minimum_eV": 0.32, "height_A": -0.81, "nearest_neighbours_A": {"Mo": [2.44, 2.59, 3.01], "Te": [2.54, 2.7, 2.74, 2.8]}}, {"hop": "climbed", "top_eV": 2.27, "images_height_A": [-0.81, -1.08, -1.59, -1.79, -2.31, -2.79, -3.39], "images_eV": [0.32, 0.71, 1.12, 1.31, 2.27, 2.12, 1.66], "images_cell_moment_muB": [0.0, 0.0, 0.0, 0.0, 2.0, 2.0, 4.0]}, {"minimum_eV": 1.66, "height_A": -3.39, "nearest_neighbours_A": {"Te": [2.69, 2.69, 2.72]}}, {"hop": "climbed", "top_eV": 2.23, "images_height_A": [-3.39, -2.82, -2.41, -1.83, -1.66, -1.23, -0.91], "images_eV": [1.66, 2.08, 2.23, 1.49, 1.1, 0.92, 0.5], "images_cell_moment_muB": [4.0, 0.0, 0.0, 0.0, 0.0, 2.0, 2.0]}, {"minimum_eV": 0.5, "height_A": -0.91, "nearest_neighbours_A": {"Mo": [2.52, 2.74, 3.07], "Te": [2.55, 2.69, 2.73, 2.9, 2.96]}}], "crosses_this_far_from_the_axis_A": 1.8}, "structures": {"about": "Cartesian positions in Å, from r²SCAN+rVV10, of the guest and of 24 of the sheet's atoms about its way.", "cell": [[15.928, 3.065, 0.0], [-10.619, 12.261, 0.0], [0.0, 0.0, 18.0]], "empty": ["Mo -1.58 0.92 -0.10", "O 0.00 0.00 0.85", "Te 0.00 0.00 -2.14", "Mo -3.54 4.06 0.02", "Te -1.72 2.95 1.76", "Te -1.78 3.04 -1.80", "Mo 3.52 -2.03 -0.02", "Mo 1.58 0.91 -0.10", "Te 3.41 0.01 1.76", "Te 3.52 0.02 -1.80", "Mo 0.00 4.06 -0.02", "Te 1.72 2.94 1.76", "Te 1.78 3.03 -1.80", "Mo -3.52 -2.03 -0.02", "Te -1.69 -2.96 1.76", "Te -1.75 -3.06 -1.80", "Mo -5.28 1.04 0.02", "Te -3.40 0.02 1.76", "Te -3.52 0.02 -1.80", "Te -5.29 3.06 1.84", "Te -5.32 3.07 -1.77", "Mo 0.00 -1.82 -0.10", "Te 1.69 -2.96 1.76", "Te 1.74 -3.06 -1.80"], "landing_from_above": ["Ti -0.71 1.67 1.08", "Mo -1.52 0.24 -0.65", "O 0.08 -0.21 0.75", "Te 0.32 -0.25 -2.46", "Mo -3.62 4.20 0.25", "Te -1.90 3.61 2.40", "Te -1.75 2.93 -1.30", "Mo 3.56 -2.08 -0.11", "Mo 1.65 0.71 -0.18", "Te 3.44 -0.07 1.71", "Te 3.63 -0.01 -1.89", "Mo -0.07 4.35 0.31", "Te 1.66 2.84 1.81", "Te 1.58 3.06 -1.60", "Mo -3.54 -2.01 -0.16", "Te -1.66 -2.93 1.59", "Te -1.75 -3.11 -1.92", "Mo -5.32 1.06 0.01", "Te -3.25 0.12 1.57", "Te -3.77 -0.02 -2.07", "Te -5.36 3.03 1.93", "Te -5.24 3.13 -1.69", "Mo 0.15 -2.03 -0.28", "Te 1.74 -3.03 1.68", "Te 1.89 -3.23 -1.95"], "landing_from_below": ["Ti -2.10 -0.12 -1.04", "Mo -0.79 1.25 0.61", "O 0.49 -0.11 1.04", "Te 0.35 0.00 -2.15", "Mo -3.62 4.04 0.06", "Te -1.83 3.22 2.08", "Te -1.79 2.79 -1.52", "Mo 3.58 -2.04 -0.02", "Mo 1.97 0.82 -0.04", "Te 3.60 -0.07 1.88", "Te 3.71 -0.04 -1.88", "Mo -0.10 4.14 0.13", "Te 1.69 2.90 1.79", "Te 1.74 3.05 -1.66", "Mo -3.83 -2.07 -0.20", "Te -1.76 -2.80 1.57", "Te -1.73 -2.88 -1.83", "Mo -5.40 1.05 -0.16", "Te -3.34 0.10 1.39", "Te -4.21 -0.16 -2.47", "Te -5.38 2.98 1.78", "Te -5.35 3.13 -1.84", "Mo 0.25 -1.85 -0.10", "Te 1.77 -3.00 1.80", "Te 1.85 -3.08 -1.86"], "deepest_minimum": ["Ti -1.17 0.69 -0.16", "Mo -3.38 1.95 0.06", "O 0.20 -0.12 0.87", "Te 0.17 -0.10 -2.28", "Mo -3.45 4.49 0.06", "Te -1.68 3.13 1.80", "Te -1.71 3.13 -1.76", "Mo 3.55 -2.05 -0.04", "Mo 1.73 0.88 -0.13", "Te 3.47 -0.03 1.76", "Te 3.61 -0.02 -1.85", "Mo 0.12 4.09 -0.01", "Te 1.77 2.89 1.75", "Te 1.81 3.01 -1.83", "Mo -3.46 -2.14 0.00", "Te -1.61 -3.00 1.75", "Te -1.69 -3.09 -1.83", "Mo -5.60 0.74 0.06", "Te -3.52 -0.11 1.81", "Te -3.55 -0.08 -1.76", "Te -5.26 3.04 1.80", "Te -5.25 3.03 -1.67", "Mo 0.11 -1.94 -0.13", "Te 1.76 -3.01 1.75", "Te 1.82 -3.14 -1.84"], "top_of_the_path": ["Ti -1.53 0.51 -2.49", "Mo -1.53 0.80 0.00", "O 0.13 -0.02 0.60", "Te 0.84 -0.32 -2.76", "Mo -3.69 4.10 0.07", "Te -1.77 2.96 1.75", "Te -1.86 3.02 -1.66", "Mo 3.58 -2.05 -0.06", "Mo 1.73 0.91 -0.26", "Te 3.43 0.01 1.70", "Te 3.79 0.02 -1.81", "Mo 0.04 4.05 -0.03", "Te 1.70 2.86 1.71", "Te 1.81 3.08 -1.86", "Mo -3.58 -2.05 -0.02", "Te -1.61 -2.85 1.64", "Te -1.78 -3.00 -1.88", "Mo -5.49 1.13 0.10", "Te -3.53 0.05 1.72", "Te -3.95 -0.04 -1.82", "Te -5.36 3.11 1.93", "Te -5.42 3.10 -1.74", "Mo 0.12 -1.84 -0.32", "Te 1.68 -2.91 1.67", "Te 1.87 -3.20 -1.88"]}, "run_times": ["relaxation with r²SCAN+rVV10 in our DFT code (3 atoms): 9 s on 8 vCPUs (AMD EPYC).", "starting structures, relaxed by the learned potential PET-MAD-S 1.6 (63 atoms): 37 s on 4 vCPUs (AMD EPYC).", "r²SCAN+rVV10 relaxations in our DFT code, with searches for lower electronic states, 17 runs (63 to 64 atoms): 151 to 4,273 s each on 16 vCPUs (AMD EPYC).", "a search for resting places and paths, by the learned potential PET-MAD-S 1.6 (64 atoms): 3,310 s on 8 vCPUs (AMD EPYC).", "r²SCAN+rVV10 climbing elastic band in our DFT code, with a search for lower electronic states at its top, 4 runs (64 atoms): 2,665 to 4,155 s each on 16 vCPUs (AMD EPYC).", "single points in our DFT code, with searches for lower electronic states, by r²SCAN+rVV10, rev-vdW-DF2, RPBE, 6 runs (1 to 64 atoms): 559 to 1,798 s each on 16 vCPUs (AMD EPYC).", "HSE06+rVV10 single point in our DFT code, started from r²SCAN+rVV10's, with searches for lower electronic states, 6 runs (1 to 64 atoms): 30 to 145 s each on one H200.", "single points in our DFT code, with searches for lower electronic states, by r²SCAN+rVV10 (63 atoms): 260 s on 16 vCPUs (AMD EPYC).", "r²SCAN+rVV10 single points of the free atom in our DFT code, from 2 starts of its spin, with searches for lower electronic states (1 atoms): 177 s on 8 vCPUs (Intel Xeon).", "rev-vdW-DF2 single points of the free atom in our DFT code, from 2 starts of its spin, with searches for lower electronic states (1 atoms): 237 s on 8 vCPUs (Intel Xeon).", "RPBE single points of the free atom in our DFT code, from 2 starts of its spin, with searches for lower electronic states (1 atoms): 212 s on 8 vCPUs (Intel Xeon).", "HSE06+rVV10 single points of the free atom in our DFT code, from 2 starts of its spin, with searches for lower electronic states (1 atoms): 242 s on 8 vCPUs (AMD EPYC).", "r²SCAN+rVV10 relaxation of the solid metal in our DFT code (2 atoms): 27 s on 8 vCPUs (AMD EPYC)."]}